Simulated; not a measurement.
{"formula": "Ta4Rh5Ir", "space_group": "P-1", "property": "plasma frequency and Fermi velocity", "method": {"name": "r²SCAN", "program": "The DFT code and BoltzTraP2 26.3.1", "known_error": "In our tests on 28 metals, its plasma frequencies missed the measured ones by 13% in the median and were mostly too high, most of all in the magnets Fe and FeSn, at 1.7 and 2.6 times the measured."}, "notes": ["BoltzTraP2 interpolated the bands from 5482 irreducible k-points. The sums over the Fermi surface are at 300 K, without spin–orbit coupling. The plasma frequency is Drude's, unscreened. All electrons are taken to have one mean free path λ, which isn't calculated. Correlations that make electrons heavier are left out."], "structure": {"cell": {"a": 4.761, "b": 5.534, "c": 6.351, "alpha": 76.18, "beta": 74.03, "gamma": 75.53}, "sites": [["Ta", "2i", 0.1959, 0.8144, 0.6245], ["Ta", "2i", 0.3713, 0.6231, 0.1929], ["Rh", "1a", 0, 0, 0], ["Rh", "2i", 0.2166, 0.3115, 0.5948], ["Rh", "2i", 0.3915, 0.0991, 0.2077], ["Ir", "1c", 0, 0.5, 0]], "relaxed_in": "r²SCAN", "starting_structure": "a calculated one from the Alexandria database"}, "values": {"plasma_frequency_eV": 3.29, "rms_fermi_velocity_1e5_m_per_s": 3.02, "resistivity_times_mean_free_path_1e-16_ohm_m2": 15.6, "lowest_plasma_frequency_eV": 2.94, "highest_plasma_frequency_eV": 3.72, "resistivity_times_mean_free_path_along_best_axis_1e-16_ohm_m2": 12.6, "resistivity_times_mean_free_path_along_worst_axis_1e-16_ohm_m2": 19.1}, "ground_state": {"method": "r²SCAN", "program": "dft", "energy_above_hull_meV_per_atom": 46, "magnetic_order": "none"}, "notes_on_the_results": {"notes": ["The plasma frequency is 3.72 eV at 13° from the normal to the ac plane, 3.15 at 12° from c and 2.94 at 5° from the normal to the bc plane, with a root mean square of 3.29. On their own k-mesh, these sums have 0.69 states per eV and atom at the Fermi level.", "The resistivity times λ is 12.6 × 10⁻¹⁶ Ω m² at 16° from the normal to the ac plane, 16.5 at 17° from c and 19.1 at 8° from the normal to the bc plane, with a harmonic mean of 15.6."]}, "run_times": {"this_property": ["r²SCAN single point with band energies, 12 runs (10 atoms, 288 k-points): from 14 s (bands at 320 k-points) to 35 s (bands at 1,096 k-points) on 16 vCPUs, summing to 4.8 min.", "BoltzTraP2, band interpolation and Boltzmann transport, 3 runs (10 atoms, 8 bands): from 5 s (244 irreducible k-points) to 20 s (1,924 irreducible k-points) on 4 vCPUs (AMD EPYC), summing to 30 s.", "BoltzTraP2, band interpolation and Boltzmann transport (10 atoms, 8 bands, 5,482 irreducible k-points): 64 s on 32 vCPUs (Intel Xeon).", "Together these used 1.9 vCPU-hours."]}}